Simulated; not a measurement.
{"reaction": "[PbMe2]2 → 2 PbMe2", "what": "Splitting the dimer of dimethyllead, in the gas", "ligands": {"Me": "methyl"}, "about": "Each species is calculated as one uncharged molecule in vacuum, in its lowest form found, whatever its form in a real solid, liquid or vapour. Molecules are chosen to fill series, and some have never been made.", "series": ["Splitting the dimer of MMe2, in the gas", "Splitting the dimer of PbZ2, in the gas"], "method": {"program": "The DFT code, in Gaussian basis sets, with all electrons and scalar relativity (X2C).", "structures": "Shapes, conformers and spins were searched with the learned potential OrbMol-v2. The lowest few of each spin were then relaxed in PBE0-D3(BJ), which also gave the harmonic vibrations. That used x2c-TZVPPall on C and H, and the energies' basis on other atoms.", "energies": "Single points on those structures, each with a search for lower electronic states, in x2c-TZVPPall (quadruple zeta from K on) with added diffuse functions, and with no counterpoise correction. Open shells are unrestricted, and so is a singlet where that lowers it. Each species has the spin that is lowest in ωB97M-V, which is the main method. ωB97M(2) is a double hybrid.", "CCSD(T)": "On restricted Hartree–Fock orbitals, in x2c-TZVPPall, plus MP2's change on going to x2c-QZVPPall with added diffuse functions. Hf to Hg instead have cc-pwCVTZ-PP and cc-pwCVQZ-PP, with core potentials. The valence is correlated, with any shells just under it, and the rest is frozen. It isn't extrapolated to a complete basis.", "thermal_terms": "An ideal gas at 1 bar, of rigid rotors with PBE0-D3(BJ)'s unscaled harmonic vibrations. The entropy of modes under about 100 cm⁻¹ is damped by Grimme's formula. Only one conformer counts, so entropies and free energies of floppy molecules are rough. All the methods share these terms, and the spin–orbit shift.", "charges_and_bond_orders": "Intrinsic charges and spin populations come from the DFT code's own form of intrinsic atomic orbitals, and bond orders are Wiberg–Mayer indices in similar orbitals.", "spin_orbit_coupling": "Its shift is that of self-consistent two-component PBE0, in a triple-zeta basis with spin–orbit core potentials on heavy atoms. A light degenerate radical has its first-order lowering instead, and a free F, Cl or Br atom has its hydride's shift plus that lowering (an atom's from the DFT code's built-in PBE atom)."}, "check_against_measurements": "This reaction counts as unchecked, as the check had too few cases like it. On 20 measured enthalpies of splitting dimers (halides of Li, Na, K, Al, Ga, In, Sn and Fe, and Al2Me6), ωB97M-V is off by a mean of 5 kJ/mol (3.1%), and passes the marks that were set beforehand.", "check_of_the_search": "Of 139 random reactions that were searched again, with 2.5 times the effort and other random starts, 0 of 263 species and 2 of 32 saddles came out over 4 kJ/mol lower. The largest fall in a barrier was 41 kJ/mol (13%). The reaction enthalpies moved by a mean of 0.1 kJ/mol (0.04%). That leaves out 1 whose repeat hadn't ended.", "products_less_reactants": {"enthalpy_at_298_K_kJ_per_mol": {"ωB97M-V": 48.2, "PBE0-D3(BJ)": 61.3, "r²SCAN-D4": 67.1, "ωB97M(2)": 55.3, "CCSD(T)": 54.6}, "agreement": "The 5 values agree on its sign. They span 19 kJ/mol, or 39% of ωB97M-V's.", "its_parts_kJ_per_mol": {"ωB97M-V electronic energy": 67.8, "spin–orbit shift": -11.6, "PBE0-D3(BJ) zero-point energy": -7.2, "heating to 298 K": -0.8}, "PBE0-D3(BJ)_entropy_at_298_K_J_per_mol_K": 162, "ωB97M-V_Gibbs_energy_at_1_bar_kJ_per_mol": {"298 K": 0, "500 K": -35, "700 K": -69}, "D3(BJ)_dispersion's_part_of_PBE0's_value_kJ_per_mol": 15.7}, "ceilings_on_the_rate": {"method": "A rough ceiling, as no path was searched: the equilibrium constant, times the rate at which the two products would rejoin if every collision of hard spheres 5 Å across did so, and at most kT/h. A barrier to rejoining, a change of spin or the need to line up makes the real rate lower, perhaps by powers of ten. It's the forward rate alone, in the high-pressure limit, so a small molecule at a reactor's pressure can be far slower, and a surface far faster. The rates aren't checked against measurements, and an error of 10 kJ/mol changes one 8-fold at 300 °C. The methods share their entropies, whose error can be tenfold too, and isn't in the spread.", "200 °C": {"log10_of_the_rate_per_s": {"ωB97M-V": 12.6, "PBE0-D3(BJ)": 11.1, "r²SCAN-D4": 10.5, "ωB97M(2)": 11.8, "CCSD(T)": 11.9}, "spread_across_methods_in_powers_of_ten": 2.1, "in_ωB97M-V": {"set_by": "the products' parting", "ΔH_kJ_per_mol": 46, "log10_of_the_prefactor_of_exp(−ΔH/RT)_per_s": 17.6}}, "300 °C": {"log10_of_the_rate_per_s": {"ωB97M-V": 13.1, "PBE0-D3(BJ)": 12.3, "r²SCAN-D4": 11.8, "ωB97M(2)": 12.9, "CCSD(T)": 12.9}, "spread_across_methods_in_powers_of_ten": 1.3, "at the cap that kT/h sets": ["ωB97M-V"]}, "400 °C": {"log10_of_the_rate_per_s": {"ωB97M-V": 13.1, "PBE0-D3(BJ)": 13.1, "r²SCAN-D4": 12.7, "ωB97M(2)": 13.1, "CCSD(T)": 13.1}, "spread_across_methods_in_powers_of_ten": 0.5, "at the cap that kT/h sets": ["ωB97M-V", "ωB97M(2)", "CCSD(T)"]}}, "species": [{"species": "[PbMe2]2", "name": "dimethyllead dimer", "formula": "C4H12Pb2", "spin": "singlet", "starts_relaxed": {"by the learned potential": 48, "by DFT, until clearly higher": 5}, "in_PBE0-D3(BJ)": {"bonds_to_the_centre": [{"ligand": "Me", "count": 1, "distances_Å": {"Pb–C": 2.294}, "bond_order": 0.92, "relaxed_force_constant_N_per_m": 147, "ligand's_intrinsic_charge_e": -0.29}, {"ligand": "Me", "count": 1, "binds": "bridging", "distances_Å": {"Pb–C": [2.487, 2.667]}, "sum_of_those_bonds'_orders": 0.98, "ligand's_intrinsic_charge_e": -0.26}, {"ligand": "Me", "count": 2, "distances_Å": {"Pb–C": 2.254}, "bond_order": 0.88, "relaxed_force_constant_N_per_m": 162, "ligand's_intrinsic_charge_e": -0.26}], "angles_degrees": {"C–Pb–C": [91]}, "distance_between_the_centres_Å": 2.911, "bond_order_between_the_centres": 0.73, "centre's_charge_e": {"intrinsic": 0.42, "Bader": 0.68}, "dipole_moment_D": 0.54, "highest_filled_level_eV": -6.04, "orbital_gap_eV": 4.33, "zero_point_energy_kJ_per_mol": 369.6, "entropy_at_298_K_J_per_mol_K": 508, "strongest_harmonic_infrared_bands_[cm⁻¹,km/mol]": [[165, 37], [452, 77], [574, 92], [759, 54], [3057, 43]], "atoms_Å": "Pb 0.000 0.000 0.000; C -1.030 0.360 -2.018; H -0.262 0.339 -2.795; H -1.777 -0.401 -2.238; H -1.502 1.343 -2.024; C -0.184 -2.464 -0.291; H 0.465 -2.358 -1.165; H -1.010 -3.094 -0.635; H 0.358 -2.975 0.503; Pb -2.324 -1.472 0.953; C -2.226 -3.096 2.512; H -3.185 -3.142 3.029; H -2.043 -4.046 2.011; H -1.432 -2.890 3.227; C -3.846 -2.407 -0.430; H -4.835 -2.260 0.005; H -3.646 -3.475 -0.514; H -3.808 -1.936 -1.411"}}, {"species": "PbMe2", "name": "dimethyllead", "formula": "C2H6Pb", "spin": "singlet", "spins_tried": ["singlet", "triplet"], "starts_relaxed": {"by the learned potential": 22, "by DFT, until clearly higher": 2}, "in_PBE0-D3(BJ)": {"bonds_to_the_centre": [{"ligand": "Me", "count": 2, "distances_Å": {"Pb–C": 2.278}, "bond_order": 0.93, "relaxed_force_constant_N_per_m": 157, "ligand's_intrinsic_charge_e": -0.31}], "angles_degrees": {"C–Pb–C": [91]}, "centre's_charge_e": {"intrinsic": 0.62, "Bader": 0.79}, "dipole_moment_D": 0.6, "highest_filled_level_eV": -6.0, "orbital_gap_eV": 3.75, "zero_point_energy_kJ_per_mol": 181.2, "entropy_at_298_K_J_per_mol_K": 335, "strongest_harmonic_infrared_bands_[cm⁻¹,km/mol]": [[437, 56], [447, 40], [3036, 36], [3123, 41], [3153, 29]], "atoms_Å": "Pb 0.000 0.000 0.000; C 1.479 0.624 -1.617; H 1.060 0.548 -2.620; H 2.365 -0.012 -1.543; H 1.794 1.654 -1.430; C 1.516 0.454 1.639; H 1.116 0.280 2.637; H 2.400 -0.172 1.488; H 1.829 1.497 1.548"}}], "notes_on_the_results": {"remarks": ["The dimer is bridged by 1 Me."]}, "run_times": ["search over shapes, conformers and spins, with the learned potential OrbMol-v2, 2 runs (9 to 18 atoms): 36 to 185 s each on 4 vCPUs (AMD EPYC).", "PBE0-D3(BJ) relaxations and vibrations, in the DFT code (18 atoms): 1,858 s on 8 vCPUs (AMD EPYC).", "single points in four functionals, with PBE0's charges and bond orders, in the DFT code (18 atoms): 248 s on 8 vCPUs (Intel Xeon).", "PBE0-D3(BJ) relaxations and vibrations, in the DFT code (9 atoms): 160 s on 4 vCPUs (AMD EPYC).", "single points in four functionals, with PBE0's charges and bond orders, in the DFT code (9 atoms): 150 s on 4 vCPUs (AMD EPYC).", "PBE0 single points without and with spin–orbit coupling, in the DFT code (18 atoms): 19 s on 8 vCPUs (Intel Xeon).", "CCSD(T) in a triple-zeta basis, and MP2 in a quadruple-zeta one, in the DFT code (18 atoms): 477 s on 32 vCPUs (Intel Xeon).", "PBE0 single points without and with spin–orbit coupling, in the DFT code (9 atoms): 13 s on 4 vCPUs (AMD EPYC).", "CCSD(T) in a triple-zeta basis, and MP2 in a quadruple-zeta one, in the DFT code (9 atoms): 21 s on 16 vCPUs (AMD EPYC)."]}